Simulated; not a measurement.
{"material": "amorphous SiO₂/largely crystalline HfO₂ with an oxide layer of 75% Tm and 25% Po", "family": "dipole layers between amorphous silica and largely crystalline hafnia", "design": {"dopant": "Po", "codopant": "Tm", "share": 75}, "added_cations_1e14_per_cm2": {"Po": 1.81, "Tm": 5.44}, "method": "Learned potentials made this structure. NEP89 quenched the two films, and PET-MAD relaxed them, and then, with every mass set to 25 u, melted the middle of the stack at 5000 K, held it at 3200 K for 4.5 ps, cooled it to 1400 K in 9 ps and then to 100 K, and relaxed it. r²SCAN in our DFT code at 500 eV (PAW, Γ point, dipole correction) then relaxed it for up to 12 steps, towards 0.12 eV/Å. Atoms tagged 0 stayed where the potentials put them, and those tagged 2 moved as one body. The undoped stacks' and crystalline oxides' values were calculated beforehand in our DFT code, with the same PAW files. A threshold shift is the vacuum step of a blank, which is the same stack with a layer of HfO₂, less this stack's. The learned potential is poor for open 4f shells, so it melted Lu in place of Tm, and only the DFT relaxation tells the two apart. There Tm is trivalent, with its 4f electrons held in the core, so their levels are left out of the gap.", "check_against_measurements": "This method missed its check: for six elements, differences between mean shifts were 0.32 V off, where 0.25 was allowed and predicting no change gives 0.44. That supports a large change's direction, and not its size. The other quantities are unchecked. No measured shift was compared for Po. No measured shift was compared for Tm.", "limits": "There is no silicon channel, gate metal or fixed charge, and the layer was put at the interface by hand. The potentials have no explicit long-range electrostatics. PET-MAD's energies favour large dipoles more than r²SCAN's do, so it probably exaggerates differences between layers. The slab's free faces can set its gap. The melt's height is fixed by an assumed volume for each oxide, which the added thickness mostly repeats.", "note": "This is one small glass. Its step scatters from glass to glass by 0.6 to 1.2 V, depending on the layer, so only the mean of many is a prediction. A state's shares are as our DFT code divides it among the atoms, and another division would give other shares.", "caution": "Some of these results are doubtful; see the notes after them.", "zero_of_the_shifts": "The blank only adds HfO₂ to HfO₂, which should shift nothing, yet its vacuum step lies 0.26 ± 0.05 V from that of the stack with no layer, for an unknown cause. So the zero of these shifts is unsure by about that much, and those from the blank were mostly more negative than the measured ones.", "threshold_shift_of_all_cells_V": {"mean": -0.529, "standard_error": 0.073, "cells": 125, "mean_from_the_stack_with_no_layer": -0.262}, "r2SCAN": {"vacuum_step_hafnia_less_silica_eV": -1.801, "slab_gap_eV": 2.987, "highest_filled_state_shares": {"O": 0.95, "Si": 0.02, "Hf": 0.01, "Po": 0.0, "Tm": 0.02}, "lowest_empty_state_shares": {"O": 0.47, "Si": 0.02, "Hf": 0.03, "Po": 0.47, "Tm": 0.01}, "threshold_shift_V": 0.277, "largest_force_left_eV_per_angstrom": 0.335, "dopants": {"Po": {"effective_coordination_number": 3.71, "oxygen_bond_angstrom": 2.111, "share_of_its_oxygens_on_Si": 0.43, "share_of_its_oxygens_on_Hf": 0.57}, "Tm": {"effective_coordination_number": 4.79, "oxygen_bond_angstrom": 2.157, "share_of_its_oxygens_on_Si": 0.5, "share_of_its_oxygens_on_Hf": 0.54}}, "Si_O_Si_bridges": 40, "oxygens_on_one_Si": 16, "O_O_bonds": 0}, "structure_from_the_learned_potentials": {"cell_angstrom": [10.5, 10.5, 29.0], "elements": "O Si Si O O O Si O O O O Si O Si Si O Si Si O O O Si Si O O O O O O O O O Si O O O Si Si O O O Si O O O O Si O Si O Si O O O O Si O O Si Si O O Si Si O O Si O Si O O O Hf O O Hf O O Hf O O O Hf Hf Hf O O Hf O O Hf O O Hf O O O Hf O O O O O O Hf Hf O O O O O O O O O O O Hf Hf O O O O O O Hf Hf O O Hf O O Hf Hf Hf O O O O Hf O Hf Hf Hf O O Po O Tm O O O O Tm O O Po O O O Tm Tm O Tm Tm", "tags": "110111100111101011111011101101111001010000000011000001100111110010010000122122112221122122111222111111122111211212221221112122122211222221111221111111111111111111111", "positions_angstrom": [[9.544, 9.256, 10.415], [1.67, 8.001, 9.251], [0.545, 3.571, 8.688], [6.109, 10.093, 14.844], [0.066, 4.656, 9.829], [7.53, 7.382, 16.315], [6.581, 4.004, 11.561], [4.433, 6.752, 5.102], [5.133, 9.379, 5.598], [9.081, 9.013, 14.721], [4.845, 5.51, 9.317], [10.035, 6.066, 10.386], [2.898, 5.82, 13.617], [8.955, 9.348, 6.738], [9.001, 7.569, 15.429], [5.259, 4.156, 5.158], [2.29, 9.137, 16.045], [8.226, 6.424, 12.731], [3.849, 9.239, 16.515], [5.969, 0.968, 10.403], [9.674, 6.235, 11.954], [8.358, 6.497, 7.992], [3.504, 9.969, 10.864], [7.378, 5.098, 12.456], [1.19, 2.273, 9.364], [4.256, 7.725, 7.539], [8.752, 6.509, 9.531], [2.219, 3.54, 18.222], [6.817, 6.023, 7.915], [1.646, 8.798, 17.515], [0.744, 0.68, 11.645], [9.025, 8.84, 18.189], [5.823, 10.311, 9.263], [9.848, 2.943, 7.714], [9.446, 10.3, 7.952], [3.931, 9.497, 12.314], [4.066, 5.213, 5.536], [1.65, 1.8, 10.889], [5.896, 3.523, 7.568], [5.955, 1.586, 5.642], [10.474, 4.151, 5.425], [6.244, 3.152, 6.022], [1.408, 8.662, 7.775], [2.59, 8.597, 5.534], [10.284, 9.016, 5.813], [8.441, 7.936, 7.312], [7.332, 1.189, 11.313], [2.341, 7.939, 14.941], [6.064, 0.06, 6.256], [7.864, 3.404, 5.835], [1.165, 8.214, 6.242], [2.559, 4.74, 5.088], [1.379, 4.453, 7.591], [7.244, 9.544, 9.209], [3.098, 1.012, 10.651], [1.242, 4.994, 6.04], [0.971, 6.608, 6.071], [2.578, 6.688, 9.155], [3.5, 6.818, 14.668], [8.744, 10.196, 9.432], [4.592, 9.409, 9.79], [6.897, 4.19, 9.947], [9.262, 3.897, 6.5], [3.867, 6.323, 8.328], [2.122, 9.113, 10.372], [5.434, 0.229, 7.756], [4.122, 8.143, 5.941], [0.568, 7.313, 10.229], [6.134, 4.733, 8.629], [9.126, 5.378, 7.142], [7.634, 10.082, 6.099], [3.843, 5.244, 7.135], [3.875, 2.306, 18.671], [5.571, 7.698, 22.095], [5.57, 10.421, 21.902], [0.52, 2.446, 18.648], [9.071, 7.697, 22.094], [7.323, 5.211, 23.857], [5.468, 0.009, 16.67], [7.217, 6.303, 20.241], [9.073, 10.421, 21.902], [0.32, 2.771, 23.907], [9.071, 3.918, 23.484], [0.225, 7.441, 18.355], [9.07, 4.795, 19.838], [3.82, 5.212, 23.857], [9.069, 2.447, 22.094], [9.061, 10.021, 19.86], [3.82, 8.02, 23.909], [7.32, 2.77, 23.912], [7.217, 2.377, 18.285], [1.964, 6.329, 18.268], [9.009, 6.165, 18.4], [9.072, 9.168, 23.485], [0.321, 8.02, 23.908], [0.322, 10.462, 23.859], [7.366, 1.042, 16.69], [2.157, 5.026, 19.773], [5.545, 1.028, 18.528], [1.699, 10.438, 15.307], [7.411, 8.894, 20.182], [3.609, 8.978, 19.625], [0.418, 8.955, 19.863], [0.32, 5.212, 23.857], [2.072, 3.918, 23.483], [2.188, 1.744, 15.909], [7.725, 1.057, 19.864], [5.854, 6.191, 17.979], [7.321, 10.46, 23.859], [5.9, 8.88, 17.977], [0.435, 3.835, 20.072], [9.073, 5.171, 21.899], [2.046, 1.017, 18.194], [2.072, 10.42, 21.902], [5.572, 5.172, 21.901], [5.572, 2.447, 22.096], [7.274, 3.773, 19.959], [5.572, 3.918, 23.484], [7.32, 6.583, 22.383], [3.934, 6.304, 20.098], [8.691, 6.337, 14.328], [10.24, 7.148, 16.329], [2.072, 2.446, 22.094], [4.072, 1.555, 16.588], [3.821, 2.771, 23.91], [3.821, 1.331, 22.385], [5.581, 4.91, 19.759], [7.322, 8.019, 23.911], [2.07, 5.171, 21.9], [2.071, 9.167, 23.484], [3.878, 3.778, 20.113], [7.652, 4.0, 16.385], [0.32, 6.582, 22.382], [5.572, 9.168, 23.485], [0.32, 1.332, 22.384], [2.07, 7.698, 22.092], [3.821, 10.462, 23.86], [3.664, 1.049, 20.284], [0.215, 1.024, 20.118], [2.034, 10.154, 19.732], [9.025, 2.291, 14.389], [7.32, 1.332, 22.385], [3.82, 6.583, 22.383], [7.447, 7.594, 18.592], [0.328, 2.475, 16.534], [1.782, 3.168, 11.668], [9.499, 3.819, 15.489], [2.624, 2.835, 14.478], [5.518, 9.938, 19.87], [0.308, 6.308, 20.24], [8.516, 1.114, 10.184], [9.147, 3.145, 18.411], [7.349, 2.64, 11.963], [3.203, 3.952, 12.846], [3.962, 6.189, 16.169], [5.495, 3.534, 18.149], [6.116, 5.836, 15.909], [5.071, 3.961, 12.001], [5.062, 7.29, 14.29], [7.432, 7.75, 12.445], [8.083, 0.394, 14.675], [0.388, 9.229, 11.833], [7.395, 0.125, 12.534], [5.846, 8.976, 13.076], [3.786, 7.503, 18.105]]}, "structure_after_r2SCAN": {"cell_angstrom": [10.5, 10.5, 29.0], "elements": "O Si Si O O O Si O O O O Si O Si Si O Si Si O O O Si Si O O O O O O O O O Si O O O Si Si O O O Si O O O O Si O Si O Si O O O O Si O O Si Si O O Si Si O O Si O Si O O O Hf O O Hf O O Hf O O O Hf Hf Hf O O Hf O O Hf O O Hf O O O Hf O O O O O O Hf Hf O O O O O O O O O O O Hf Hf O O O O O O Hf Hf O O Hf O O Hf Hf Hf O O O O Hf O Hf Hf Hf O O Po O Tm O O O O Tm O O Po O O O Tm Tm O Tm Tm", "tags": "110111100111101011111011101101111001010000000011000001100111110010010000122122112221122122111222111111122111211212221221112122122211222221111221111111111111111111111", "positions_angstrom": [[9.613, 9.397, 10.45], [1.674, 8.044, 9.283], [0.545, 3.571, 8.688], [6.442, 10.544, 14.567], [0.07, 4.65, 9.816], [7.773, 8.006, 16.001], [6.617, 4.107, 11.573], [4.433, 6.752, 5.102], [5.133, 9.379, 5.598], [9.449, 9.313, 14.128], [4.834, 5.493, 9.318], [10.047, 6.068, 10.335], [3.31, 6.322, 13.223], [8.955, 9.348, 6.738], [9.211, 7.987, 15.086], [5.259, 4.156, 5.158], [2.613, 9.631, 15.627], [8.254, 6.554, 12.599], [4.161, 9.776, 16.113], [6.081, 1.135, 10.361], [9.669, 6.105, 11.902], [8.358, 6.497, 7.992], [3.509, 10.007, 10.896], [7.21, 5.332, 12.481], [1.192, 2.275, 9.369], [4.256, 7.725, 7.539], [8.735, 6.511, 9.533], [2.413, 4.153, 17.952], [6.817, 6.023, 7.915], [1.947, 9.31, 17.077], [0.748, 0.834, 11.736], [9.31, 9.498, 17.857], [5.868, 10.416, 9.276], [9.848, 2.943, 7.714], [9.446, 10.3, 7.952], [4.047, 9.658, 12.348], [4.066, 5.213, 5.536], [1.683, 1.871, 10.894], [5.896, 3.523, 7.568], [5.955, 1.586, 5.642], [10.474, 4.151, 5.425], [6.244, 3.152, 6.022], [1.408, 8.662, 7.775], [2.59, 8.597, 5.534], [10.284, 9.016, 5.813], [8.441, 7.936, 7.312], [7.513, 1.434, 11.142], [2.629, 8.375, 14.597], [6.064, 0.06, 6.256], [7.864, 3.404, 5.835], [1.165, 8.214, 6.242], [2.559, 4.74, 5.088], [1.379, 4.453, 7.591], [7.285, 9.64, 9.279], [3.09, 1.04, 10.648], [1.242, 4.994, 6.04], [0.971, 6.608, 6.071], [2.611, 6.738, 9.193], [3.805, 7.264, 14.373], [8.801, 10.276, 9.426], [4.676, 9.51, 9.87], [6.912, 4.249, 9.958], [9.262, 3.897, 6.5], [3.867, 6.323, 8.328], [2.15, 9.122, 10.44], [5.434, 0.229, 7.756], [4.122, 8.143, 5.941], [0.529, 7.334, 10.178], [6.134, 4.733, 8.629], [9.126, 5.378, 7.142], [7.634, 10.082, 6.099], [3.843, 5.244, 7.135], [4.152, 2.988, 18.329], [5.857, 8.385, 21.802], [5.856, 11.108, 21.608], [0.757, 3.07, 18.435], [9.357, 8.384, 21.8], [7.609, 5.898, 23.563], [5.746, 0.622, 16.324], [7.504, 6.968, 19.943], [9.359, 11.108, 21.609], [0.606, 3.458, 23.613], [9.357, 4.605, 23.19], [0.502, 8.082, 17.997], [9.325, 5.496, 19.533], [4.106, 5.899, 23.564], [9.355, 3.134, 21.8], [9.358, 10.666, 19.549], [4.106, 8.707, 23.615], [7.606, 3.457, 23.619], [7.478, 3.1, 17.835], [2.222, 6.93, 17.976], [9.259, 6.843, 18.086], [9.358, 9.854, 23.192], [0.607, 8.706, 23.615], [0.608, 11.149, 23.566], [7.615, 1.635, 16.317], [2.398, 5.663, 19.493], [5.836, 1.756, 18.182], [2.008, 10.926, 14.889], [7.7, 9.578, 19.881], [3.894, 9.668, 19.26], [0.744, 9.632, 19.47], [0.606, 5.899, 23.564], [2.357, 4.604, 23.19], [2.346, 2.188, 15.713], [8.167, 1.73, 19.333], [6.082, 6.915, 17.719], [7.607, 11.147, 23.566], [6.189, 9.587, 17.674], [0.665, 4.498, 19.833], [9.358, 5.858, 21.606], [2.325, 1.638, 17.918], [2.358, 11.107, 21.609], [5.857, 5.859, 21.607], [5.857, 3.134, 21.803], [7.528, 4.423, 19.58], [5.857, 4.605, 23.19], [7.606, 7.27, 22.09], [4.188, 6.977, 19.814], [8.772, 6.619, 14.19], [10.477, 7.677, 15.989], [2.357, 3.133, 21.801], [4.298, 2.138, 16.236], [4.107, 3.458, 23.616], [4.106, 2.018, 22.092], [5.844, 5.594, 19.457], [7.607, 8.706, 23.617], [2.356, 5.858, 21.607], [2.357, 9.854, 23.191], [4.152, 4.444, 19.783], [7.851, 4.43, 16.123], [0.606, 7.269, 22.089], [5.858, 9.855, 23.192], [0.605, 2.018, 22.09], [2.356, 8.385, 21.799], [4.107, 11.148, 23.567], [3.984, 1.736, 19.978], [0.545, 1.68, 19.902], [2.344, 10.836, 19.495], [9.28, 2.803, 14.165], [7.606, 2.019, 22.092], [4.106, 7.27, 22.089], [7.716, 8.284, 18.275], [0.426, 2.699, 16.388], [1.892, 3.265, 11.608], [9.763, 4.199, 15.406], [2.429, 3.592, 14.488], [5.797, 10.655, 19.542], [0.564, 6.99, 19.929], [8.632, 1.301, 9.977], [9.467, 3.945, 18.025], [7.564, 2.832, 11.912], [3.244, 4.302, 12.707], [4.188, 6.625, 15.889], [5.718, 4.269, 17.766], [6.336, 6.384, 15.69], [5.132, 3.828, 12.021], [5.413, 7.726, 14.141], [7.614, 7.939, 12.229], [8.414, 0.847, 14.38], [0.25, 9.417, 12.059], [7.739, 0.349, 12.323], [6.122, 9.347, 12.81], [4.017, 8.129, 17.785]]}, "notes_on_the_results": {"known_limit": "Where our DFT code holds a lanthanide's 4f shell in the core, it uses pslibrary's PAW files with an added f projector. That projector was set by agreement with VASP, so a repeat in VASP isn't wholly independent. "}, "run_times": ["melt and quench of 2 cells with the learned potential PET-MAD, 64 runs (165 atoms): 2,279 to 7,648 s each on 4 vCPUs (AMD EPYC, Intel Xeon).", "r²SCAN relaxation in our DFT code, 127 runs (165 atoms): 363 to 1,879 s each on 16 vCPUs (AMD EPYC, Intel Xeon).", "HSE06 single point in our DFT code, 4 runs (165 atoms): 775 to 1,304 s each on 16 vCPUs (AMD EPYC, Intel Xeon)."]}